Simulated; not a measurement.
{"series": "Atoms on a site of Ge, beside a vacancy on a site of Se, in monolayer GeSe", "what_changes": "what is put in", "about": "These values are gathered from the members' own records, and the series may have further members that aren't given here. A pair of members is compared in the methods that have both. The methods disagree on it if two put it in opposite orders, each by more than any stated margin, and it's otherwise too close to tell if one is within that margin. Signs are counted likewise. A percentage is null where the mean size is within the margin. Agreement between methods doesn't show that they're right.", "quantities": [{"quantity": "the neutral defect's formation energy, with every element from its own phase, in eV", "methods_and_checks": ["Plane-wave DFT, of single defects or pairs in free-standing monolayers, in cells of 72 to 252 sites at Γ, with no spin–orbit coupling. Each charge's lowest shape and spin was searched for, and charged cells are corrected to a lone defect. HSE06, r²SCAN+rVV10 and rev-vdW-DF2 are relaxed on their own lattices. The screened hybrid, whose exact exchange follows the sheet's screening, is a single point on HSE06's structure. X_Y is X on a site of Y, v a vacancy, ad an adatom and i an interstitial. The levels missed their lab check, by about 15% of the gap against 12 that were measured on substrates, and ordered those no better than chance. HSE06's type of doping was right in 24 of 26 cases. No formation energy was checked against a measurement."], "members": [{"member": "v_Ge–v_Se", "note": "At the charge 0 the same atoms were 0.4 eV lower as another defect, in HSE06, which isn't counted.", "HSE06": 1.94, "r²SCAN+rVV10": 1.86, "rev-vdW-DF2": 1.75}, {"member": "Sn_Ge–v_Se", "HSE06": 1.44, "r²SCAN+rVV10": 1.34, "rev-vdW-DF2": 1.59}], "agreement": {"margin": 0.1, "all methods": {"on_each_member's_sign": {"agree": 2, "disagree": 0}, "on_each_pair's_order": {"agree": 1, "disagree": 0}}, "r²SCAN+rVV10 against HSE06": {"on_each_member's_sign": {"agree": 2, "disagree": 0}, "on_each_pair's_order": {"agree": 1, "disagree": 0}, "mean_difference": -0.09, "mean_absolute_difference_as_percent_of_the_mean_size": 5.3, "mean_absolute_difference_in_changes_between_members_as_percent_of_their_mean_size": 4.0}, "rev-vdW-DF2 against HSE06": {"on_each_member's_sign": {"agree": 2, "disagree": 0}, "on_each_pair's_order": {"agree": 1, "disagree": 0}, "mean_difference": -0.02, "mean_absolute_difference_as_percent_of_the_mean_size": 10.1, "mean_absolute_difference_in_changes_between_members_as_percent_of_their_mean_size": 68.0}}}, {"quantity": "the (+1/0) level, in eV above the middle of each method's own gap", "methods_and_checks": ["Plane-wave DFT, of single defects or pairs in free-standing monolayers, in cells of 72 to 252 sites at Γ, with no spin–orbit coupling. Each charge's lowest shape and spin was searched for, and charged cells are corrected to a lone defect. HSE06, r²SCAN+rVV10 and rev-vdW-DF2 are relaxed on their own lattices. The screened hybrid, whose exact exchange follows the sheet's screening, is a single point on HSE06's structure. X_Y is X on a site of Y, v a vacancy, ad an adatom and i an interstitial. The levels missed their lab check, by about 15% of the gap against 12 that were measured on substrates, and ordered those no better than chance. HSE06's type of doping was right in 24 of 26 cases. No formation energy was checked against a measurement."], "members": [{"member": "v_Ge–v_Se", "note": "HSE06's gap is 1.91 eV. At the charge 0 the same atoms were 0.4 eV lower as another defect, in HSE06, which isn't counted.", "HSE06": -1.14, "screened hybrid": -1.17, "r²SCAN+rVV10": -1.09}, {"member": "Sn_Ge–v_Se", "note": "HSE06's gap is 1.91 eV.", "HSE06": -0.9, "screened hybrid": -0.93, "r²SCAN+rVV10": -0.97, "rev-vdW-DF2": -0.68}], "agreement": {"margin": 0.1, "all methods": {"on_each_member's_sign": {"agree": 2, "disagree": 0}, "on_each_pair's_order": {"agree": 1, "disagree": 0}}, "screened hybrid against HSE06": {"on_each_member's_sign": {"agree": 2, "disagree": 0}, "on_each_pair's_order": {"agree": 1, "disagree": 0}, "mean_difference": -0.03, "mean_absolute_difference_as_percent_of_the_mean_size": 2.9, "mean_absolute_difference_in_changes_between_members_as_percent_of_their_mean_size": 0.0}, "r²SCAN+rVV10 against HSE06": {"on_each_member's_sign": {"agree": 2, "disagree": 0}, "on_each_pair's_order": {"agree": 1, "disagree": 0}, "mean_difference": -0.01, "mean_absolute_difference_as_percent_of_the_mean_size": 5.9, "mean_absolute_difference_in_changes_between_members_as_percent_of_their_mean_size": 50.0}}}, {"quantity": "the (0/-1) level, in eV above the middle of each method's own gap", "methods_and_checks": ["Plane-wave DFT, of single defects or pairs in free-standing monolayers, in cells of 72 to 252 sites at Γ, with no spin–orbit coupling. Each charge's lowest shape and spin was searched for, and charged cells are corrected to a lone defect. HSE06, r²SCAN+rVV10 and rev-vdW-DF2 are relaxed on their own lattices. The screened hybrid, whose exact exchange follows the sheet's screening, is a single point on HSE06's structure. X_Y is X on a site of Y, v a vacancy, ad an adatom and i an interstitial. The levels missed their lab check, by about 15% of the gap against 12 that were measured on substrates, and ordered those no better than chance. HSE06's type of doping was right in 24 of 26 cases. No formation energy was checked against a measurement."], "members": [{"member": "v_Ge–v_Se", "note": "HSE06's gap is 1.91 eV. At the charge 0 the same atoms were 0.4 eV lower as another defect, in HSE06, which isn't counted.", "HSE06": -0.03, "screened hybrid": -0.14, "r²SCAN+rVV10": -0.06, "rev-vdW-DF2": 0.12}, {"member": "Sn_Ge–v_Se", "note": "HSE06's gap is 1.91 eV. In HSE06 the charge -1 is never the lowest (negative U).", "HSE06": 0.6, "screened hybrid": 0.48, "r²SCAN+rVV10": 0.53, "rev-vdW-DF2": 0.2}], "agreement": {"margin": 0.1, "all methods": {"on_each_member's_sign": {"agree": 1, "disagree": 1}, "on_each_pair's_order": {"agree": 0, "disagree": 0, "too_close_to_tell": 1}}, "screened hybrid against HSE06": {"on_each_member's_sign": {"agree": 1, "disagree": 0, "too_close_to_tell": 1}, "on_each_pair's_order": {"agree": 1, "disagree": 0}, "mean_difference": -0.115, "mean_absolute_difference_as_percent_of_the_mean_size": 36.5, "mean_absolute_difference_in_changes_between_members_as_percent_of_their_mean_size": 1.6}, "r²SCAN+rVV10 against HSE06": {"on_each_member's_sign": {"agree": 1, "disagree": 0, "too_close_to_tell": 1}, "on_each_pair's_order": {"agree": 1, "disagree": 0}, "mean_difference": -0.05, "mean_absolute_difference_as_percent_of_the_mean_size": 15.9, "mean_absolute_difference_in_changes_between_members_as_percent_of_their_mean_size": 6.3}, "rev-vdW-DF2 against HSE06": {"on_each_member's_sign": {"agree": 1, "disagree": 0, "too_close_to_tell": 1}, "on_each_pair's_order": {"agree": 0, "disagree": 0, "too_close_to_tell": 1}, "mean_difference": -0.125, "mean_absolute_difference_as_percent_of_the_mean_size": 87.3, "mean_absolute_difference_in_changes_between_members_as_percent_of_their_mean_size": 87.3}}}]}